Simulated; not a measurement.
{"property": "core-level binding energies and their shifts (XPS)", "surface": "bare Rh(111)", "species": "What this step leaves on the surface.", "step": "Further dissociation, on bare Rh(111): first CoCp(CO)₂ dissociates at its bond to CO; and in this step the fragment gives CO to the face", "equation": "Co(C₅H₅)(CO)* → Co(C₅H₅)* + CO*", "notation": "A star marks what is bound to the surface. Cp is cyclopentadienyl and CO is carbonyl.", "molecules": ["CoCp(CO)₂, dicarbonyl(cyclopentadienyl)cobalt"], "structure_from": "r²SCAN+rVV10 in our DFT code relaxed it, after a search with a learned potential. In that functional the step's energy is -0.22 eV, where a negative one is downhill. That doesn't show that the step occurs, and the product may have lower forms.", "series": ["Core levels after a step on several surfaces: first CoCp(CO)₂ dissociates at its bond to CO; and in this step the fragment gives CO to the face, changing the surface", "Core levels after a step on bare Rh(111): CoCp(CO)₂ loses one CO after another, the first as it arrives from the gas, changing the number of ligands already lost"], "slab": "The slab was cut from the bulk crystal, with 4 atomic layers. The lowest 2 are held at the bulk's places. Here its cell has 64 Rh, Co, 7 C, 5 H and 2 O in all, on 0.99 nm², which makes 1.01 of the added species per nm².", "definition": "A binding energy is the energy that takes one electron out of that atom's core shell, with the other electrons relaxed and the nuclei held, as in the main line of an X-ray photoelectron spectrum (XPS). It counts from the Fermi level. For a shift from a gas, the clean face's work function is added. A shift is this line less the other, so that a positive one is a higher binding energy. Its initial-state part is the change in the depth of the shell's Kohn–Sham level without a hole, and its final-state part is the rest, which is negative where the hole is better screened. Satellites, multiplets and vibrations are left out.", "method": "Plane-wave PAW DFT in VASP 6.6.1, in r²SCAN, RPBE and PBEsol, all on that one structure, with a cutoff of 450 eV, real-space projectors, Gaussian smearing of 0.15 eV, a Γ-centred 3×3 mesh, and the Coulomb kernel cut off across the vacuum. The PAW files are Rh, Co, C, H and O. Each energy is the difference of two self-consistent total energies, with and without the hole (ΔSCF). The hole is spherical and has no spin, and the rest of the core is frozen. The runs are spin-polarised, with a free moment. The electron goes to the Fermi level. Our own classical correction, for a charge and its mirror image with the calculated dipole, takes out the repulsion of the hole's periodic images. Charges are Bader's, from critic2, and count the hole's own. They're only a rough guide to a shift, since a hole makes its atom's basin swell, and the border between two atoms of one element moves easily. So a species' gain of Bader electrons overstates what the hole draws from the slab, most of all where its atom is bonded to the surface. A bond here is a distance within about 0.4 Å of the sum of two covalent radii.", "scale": "The calculation gives only differences, so each functional is made to match one measured line of each element, which no shift depends on: Co 2p3/2 at 778.06 eV from the Fermi level in CoTe₂ (as given by Shelke et al., 2025); C 1s at 290.84 eV in CH4 gas (as given by Wang and Chong, 2025); O 1s at 539.9 eV in H2O gas (as given by Ozaki et al., 2016); Rh 3d5/2 at 307.2 eV from the Fermi level in rhodium (as given by the X-Ray Data Booklet).", "known_errors": "Our lab check was on faces of metals, clean and with atoms or small molecules. r²SCAN missed 19 measured shifts of the substrate's own top atoms by 0.07 eV on average, or 20% of their mean size (RPBE by 0.06 eV and PBEsol by 0.06 eV), and by 0.1 at most, and had the right sign in 15 of the 15 of 0.2 eV or more. It missed 34 binding energies by 0.20 eV on average, or 0.05% (RPBE by 0.26 eV and PBEsol by 0.27 eV), and by 0.7 at most. In a change of those from one species or surface to another it missed by 0.29 eV, or 23% of the changes' mean size. That met our own marks. It had no case like this one, with such a species on this sort of substrate, so these values' errors may be larger. A transition metal's own line in a compound is less sure: r²SCAN missed 6 measured shifts of Ti, Cr, Fe and Co between gases by 0.45 eV on average, or 18% (HSE06 by 0.30 eV). The scale of Co is set in a metallic crystal, and carries over to other materials less well. On such scales r²SCAN's binding energies of gases were off from measurements by -0.1 to +0.1 eV for Sn, -1.2 to -0.3 eV for Ti, -1.1 to -0.3 eV for Cr, +0.3 to +0.4 eV for Fe and +0.2 to +0.9 eV for Co (at most 0.3%), and no other element was tested. A distance between such a line and another element's has that error too, and shifts between like compounds should be surer. On the molecules by which we chose the PAW files, r²SCAN's shifts differed on average from those of all-electron PySCF, whose whole core relaxes, by 0.04 eV for Co (5%; 2 molecules; 0.17 eV in the final-state part alone), 0.05 eV for C (1%; 10 molecules; 0.03 eV in the final-state part alone) and 0.03 eV for O (2%; 8 molecules; 0.05 eV in the final-state part alone). No all-electron calculation has tested the frozen core of Rh. In tests on Al, Cu or Ru, a line moved by 0.02 eV on average and 0.07 at most with the holes twice as far apart, at the same coverage (6 holes, in PBEsol); by 0.01 eV on average and 0.02 at most with a finer k-mesh (6 holes, in PBEsol); by 0.04 eV on average and 0.14 at most with a cutoff of 600 eV and exact projectors (6 holes, in r²SCAN). At the top of a tall species the holes' distance moved one by 0.11 eV. No thicker slab of a metal was tested. No shift of a surface species from a free molecule was checked against measurements, and such a one also has the error of the face's vacuum level. The lines are for this coverage, and include the field of the species in the other cells. In three PBEsol tests outside metals, a quarter of the coverage moved a line by 0.14 to 0.37 eV, or 14 to 27% of the species' change to the vacuum level. A line also depends on its structure: bonds 0.02 Å shorter moved one molecule's Hf 4f by 0.22 eV.", "substrate": {"about": "Its own lines are of a hole in a supercell of 64 atoms of the bulk crystal, at the slab's calculated lattice. The scales' crystals have lattices of their own, so even a pure metal's line can differ a little from the one that sets its scale.", "binding_energy_eV": {"Rh 3d5/2": {"r²SCAN": 307.22, "RPBE": 307.22, "PBEsol": 307.22}}, "clean_face's_work_function_eV": {"r²SCAN": 5.14, "RPBE": 4.97, "PBEsol": 5.29}, "work_function_with_the_species_in_r²SCAN_eV": 4.96}, "lines": [{"line": "Co 2p3/2", "atom": "Co1", "which_is": "Co in C5H5Co, bonded to 5 C, and to 3 Rh of the surface", "atoms_like_it_with_itself": 1, "bond_lengths_ang": {"C": [2.07, 2.07, 2.07, 2.07, 2.08], "surface Rh": [2.38, 2.39, 2.42]}, "height_over_the_clean_face's_outermost_heavy_atom_ang": 1.8, "binding_energy_eV": {"r²SCAN": null, "RPBE": null, "PBEsol": null}}, {"line": "C 1s", "atom": "C2", "which_is": "C in CO, bonded to O, and to 3 Rh of the surface", "atoms_like_it_with_itself": 2, "bond_lengths_ang": {"O": [1.19], "surface Rh": [2.06, 2.06, 2.07]}, "height_over_the_clean_face's_outermost_heavy_atom_ang": 1.4, "binding_energy_eV": {"r²SCAN": 285.26, "RPBE": 285.23, "PBEsol": 285.42}, "shifts": [{"from": "free CoCp(CO)2's C bonded to O and Co", "eV": {"r²SCAN": -2.43, "RPBE": -2.35, "PBEsol": -2.16}, "initial-state_part_in_r²SCAN_eV": 0.59, "final-state_part_in_r²SCAN_eV": -3.02}], "in_r²SCAN": {"bader_charge_without_and_with_the_hole_e": [0.75, 0.05], "species'_gain_of_bader_electrons_with_the_hole": 1.17, "correction_for_the_hole's_images_already_included_eV": 0.0}}, {"line": "O 1s", "atom": "O3", "which_is": "O in CO, bonded to C", "atoms_like_it_with_itself": 2, "bond_lengths_ang": {"C": [1.19]}, "height_over_the_clean_face's_outermost_heavy_atom_ang": 2.6, "binding_energy_eV": {"r²SCAN": 530.4, "RPBE": 530.42, "PBEsol": 530.5}, "shifts": [{"from": "free CoCp(CO)2's O bonded to C", "eV": {"r²SCAN": -3.49, "RPBE": -3.48, "PBEsol": -3.29}, "initial-state_part_in_r²SCAN_eV": -0.33, "final-state_part_in_r²SCAN_eV": -3.16}], "in_r²SCAN": {"bader_charge_without_and_with_the_hole_e": [-1.11, -0.73], "species'_gain_of_bader_electrons_with_the_hole": 0.91, "correction_for_the_hole's_images_already_included_eV": 0.0}}, {"line": "C 1s", "atom": "C4", "which_is": "C in C5H5Co, bonded to H, 2 C and Co", "atoms_like_it_with_itself": 5, "bond_lengths_ang": {"H": [1.08], "C": [1.42, 1.43], "Co": [2.07]}, "height_over_the_clean_face's_outermost_heavy_atom_ang": 3.5, "binding_energy_eV": {"r²SCAN": 283.94, "RPBE": 283.95, "PBEsol": 284.0}, "shifts": [{"from": "free CoCp(CO)2's C bonded to H, 2 C and Co", "eV": {"r²SCAN": -1.83, "RPBE": -1.88, "PBEsol": -1.72}, "initial-state_part_in_r²SCAN_eV": 0.52, "final-state_part_in_r²SCAN_eV": -2.35}], "in_r²SCAN": {"bader_charge_without_and_with_the_hole_e": [-0.1, -1.24], "species'_gain_of_bader_electrons_with_the_hole": 0.82, "range_of_the_like_atoms'_initial-state_shifts_from_this_one_eV": [-0.05, 0.04], "correction_for_the_hole's_images_already_included_eV": -0.03}}, {"line": "Rh 3d5/2", "atom": "Rh5", "which_is": "surface Rh bonded to 9 Rh, and to C of the species", "atoms_like_it_with_itself": 6, "bond_lengths_ang": {"Rh": "2.65 to 2.73", "species C": [2.07]}, "height_over_the_clean_face's_outermost_heavy_atom_ang": 0.1, "binding_energy_eV": {"r²SCAN": 306.91, "RPBE": 306.9, "PBEsol": 306.89}, "shifts": [{"from": "the substrate's own line", "eV": {"r²SCAN": -0.31, "RPBE": -0.32, "PBEsol": -0.32}, "initial-state_part_in_r²SCAN_eV": -0.44, "final-state_part_in_r²SCAN_eV": 0.13}], "in_r²SCAN": {"bader_charge_without_and_with_the_hole_e": [0.04, -0.09], "range_of_the_like_atoms'_initial-state_shifts_from_this_one_eV": [-0.04, 0.02], "correction_for_the_hole's_images_already_included_eV": 0.0}}, {"line": "Rh 3d5/2", "atom": "Rh6", "which_is": "surface Rh bonded to 9 Rh, and to Co of the species", "atoms_like_it_with_itself": 3, "bond_lengths_ang": {"Rh": "2.61 to 2.76", "species Co": [2.42]}, "height_over_the_clean_face's_outermost_heavy_atom_ang": 0.0, "binding_energy_eV": {"r²SCAN": 306.95, "RPBE": 306.95, "PBEsol": 306.95}, "shifts": [{"from": "the substrate's own line", "eV": {"r²SCAN": -0.27, "RPBE": -0.27, "PBEsol": -0.26}, "initial-state_part_in_r²SCAN_eV": -0.31, "final-state_part_in_r²SCAN_eV": 0.04}], "in_r²SCAN": {"bader_charge_without_and_with_the_hole_e": [-0.1, -0.22], "range_of_the_like_atoms'_initial-state_shifts_from_this_one_eV": [-0.04, 0.02], "correction_for_the_hole's_images_already_included_eV": 0.0}}], "agreement_of_the_functionals": {"shifts_whose_sign_they_agree_on": 5, "shifts_whose_sign_they_disagree_on": 0, "their_mean_span": "0.13 eV, or 8% of the shifts' mean size"}, "clean_face's_top_atoms'_binding_energies_in_r²SCAN_eV": ["Rh bonded to 9 Rh, 0.0 Å deep: 306.79", "Rh bonded to 12 Rh, 2.2 Å deep: 307.41"], "structure": {"about": "In Å, with z along the outward normal. The atoms with lines are numbered, and the rest of the species and the slab's nearest atoms follow.", "cell_ang": [[10.714, 0.0, 0.0], [-5.357, 9.279, 0.0], [0.0, 0.0, 21.0]], "atoms": ["Co1 0.00 0.00 0.00", "C2 3.98 2.31 -0.40", "O3 3.96 -2.34 0.79", "C4 -0.83 0.77 1.73", "Rh5 5.35 1.51 -1.73", "Rh6 -1.41 -0.82 -1.78", "C 1.30 -0.11 1.61", "C 0.56 1.11 1.66", "C -0.94 -0.65 1.73", "C 0.38 -1.19 1.65", "H 2.38 -0.19 1.52", "H 0.97 2.10 1.61", "H -1.65 1.47 1.74", "H -1.86 -1.21 1.74", "H 0.64 -2.24 1.59", "O 3.95 2.28 0.79", "C 3.99 -2.35 -0.40", "Rh 5.35 -3.13 -1.73", "Rh 3.99 -0.80 -1.75", "Rh 2.62 1.51 -1.73", "Rh 3.99 3.87 -1.73", "Rh 2.62 -3.13 -1.74", "Rh 1.32 -0.81 -1.81", "Rh -0.04 1.58 -1.79", "Rh -4.02 -0.78 -1.81", "Rh -2.71 -3.12 -1.81", "Rh 7.99 1.53 -1.81", "Rh -1.37 -2.34 -3.97", "Rh -2.71 -0.02 -3.97", "Rh -0.04 -3.13 -1.81", "Rh -0.03 -0.02 -3.97", "Rh 6.66 2.30 -3.97", "Rh 6.69 3.86 -1.82", "Rh 5.32 -0.02 -3.97", "Rh 3.98 2.29 -3.96", "Rh -1.37 3.81 -1.82", "Rh 6.64 -5.41 -1.82", "Rh 3.98 -2.34 -3.96"]}, "run_times": ["the ground state of a slab in VASP, in PBEsol and then RPBE and then r²SCAN (79 atoms): 4,512 s on 16 vCPUs (AMD EPYC).", "a core hole of a slab in VASP, in PBEsol and then RPBE and then r²SCAN, 6 runs (79 atoms): 4,300 to 7,780 s each on 16 vCPUs (AMD EPYC, Intel Xeon)."]}